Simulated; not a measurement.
{"formula": "Sr3MnNb2O9", "space_group": "P-3m1", "property": "lattice thermal conductivity", "of": {"temperature_K": 300}, "method": {"name": "harmonic phonons by finite displacements in r²SCAN+U", "program": "Our DFT code for the forces and phonopy 4.13 for the interpolation, with our own scripts for the force constants and sums", "known_error": "In our tests of r²SCAN, 11 of 136 crystals with a measured structure had an imaginary mode, and in 7 crystals whose lowest mode was at 20i to 73i cm⁻¹, VASP's lay within 9 cm⁻¹ of it."}, "notes": ["Its magnetic state has less symmetry than its space group, as has any distortion that comes with it, which can split modes, and where it makes two kinds of one named point, the softer is listed.", "The remaining notes are on the crystal's structure and ground state.", "In our tests on oxides of divalent Mn or Ni, the gap in r²SCAN with a U was mostly too narrow, by up to 1.8 eV.", "r²SCAN+U can choose the wrong magnetic order, or give one to a crystal that really has none."], "caution": "Some of these results are doubtful; see the notes after them.", "values": {"conductivity_W_per_m_K": null}, "structure": {"cell": {"a": 5.717, "c": 7.043}, "sites": [["Sr", "1a", 0, 0, 0], ["Sr", "2d", "1/3", "2/3", 0.3314], ["Mn", "1b", 0, 0, 0.5], ["Nb", "2d", "1/3", "2/3", 0.8235], ["O", "3e", 0.5, 0, 0], ["O", "6i", 0.1712, 0.8288, 0.6776]], "relaxed_in": "r²SCAN+U (U = 1.7 eV on Mn)", "starting_structure": "a calculated one from the Open Quantum Materials Database"}, "ground_state": {"method": "r²SCAN+U", "program": "our DFT code", "energy_above_hull_meV_per_atom": 7, "magnetic_order": "antiferromagnetic"}, "notes_on_the_results": {"notes": ["No conductivity was calculated, since the Boltzmann equation needs every phonon to be real.", "There are imaginary modes at 6 of the 6 wavevectors that were calculated. The lowest calculated mode is 161i cm⁻¹ at A. It has 100% of its kinetic energy on O, and moves the atoms mostly perpendicular to c. O moves furthest. So the crystal would distort at 0 K, unless zero-point motion prevents it. Heat can make such a structure stable, which harmonic phonons can't show.", "The remaining notes are on the crystal's structure and ground state.", "The crystal lies 7 meV per atom above another structure of this formula, one from our own calculations in space group P321."]}, "run_times": {"this_property": ["Our DFT code, r²SCAN+U single point, 132 runs (spin-polarised): from 18 s (30 atoms, 64 k-points) to 74 s (60 atoms, 32 k-points) on 16 vCPUs (AMD EPYC), summing to 98 min.", "Our DFT code, PBEsol+U single point (30 atoms, 24 k-points, spin-polarised): 18 s on 4 vCPUs (AMD EPYC).", "Our DFT code, PBEsol+U single point (30 atoms, 96 k-points, spin-polarised): 21 s on 16 vCPUs (AMD EPYC).", "Our DFT code, PBEsol+U relaxation (30 atoms, 24 k-points, spin-polarised, 5 steps): 16 s on 16 vCPUs (AMD EPYC).", "Our DFT code, PBEsol+U single point with band energies, 2 runs (30 atoms, 96 k-points, spin-polarised): 26 s (bands at 27 k-points) and 48 s (bands at 72 k-points) on 16 vCPUs (AMD EPYC).", "Our DFT code, PBEsol+U DFPT permittivity and Born charges with their ground state (30 atoms, 36 k-points, further k-points of its own for the field's response, spin-polarised): 63 s on 16 vCPUs (AMD EPYC).", "phonopy, phonon spectrum and thermal properties from given force constants (15 atoms): 6 s on 4 vCPUs (AMD EPYC).", "phonopy, phonon density of states from given force constants (15 atoms): 3 s on 4 vCPUs (AMD EPYC).", "Together these used 27 vCPU-hours."]}}